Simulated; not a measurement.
{"formula": "SrO", "space_group": "Fm-3m", "property": "point defect", "of": {"defect": "Ba on Sr's site"}, "method": {"name": "r²SCAN supercell at one k-point, searched from several starting structures in PBEsol, corrected for its size, and set against HSE06's band edges", "program": "VASP 6.6.1, with our DFT code for the band edges and the permittivity, and pydefect 0.10.1 for the correction", "known_error": "This sort of defect wasn't checked systematically, but donors' levels deeper than 0.1 eV were 0.4 eV from measured ones on average, and anion vacancies' 0.6 eV, and localised holes were up to 0.8 eV too deep; formation energies were 0.5 eV off for Schottky and Frenkel pairs, nearly all in halides, and a like calculation of neutral oxygen vacancies was 0.8 eV off."}, "notes": ["An electron that might trap itself beside it wasn't sought. Only the nearest neighbours are listed, so longer bonds may be left out. HSE06 often makes so wide a gap too narrow, by a few tenths of an eV or, in the widest, by over 2 eV, so levels may lie further from one edge or both than is given, and one just inside the true gap may be missed. The edges' error also passes into the formation energies of charged states, and of those with a shallow or localised carrier.", "The remaining notes are on the crystal's structure and ground state.", "The gap in r²SCAN is typically 20 to 30% too narrow, by our tests."], "caution": "Some of these results are doubtful; see the notes after them.", "values": {"host_band_gap_eV": 4.8, "stable_charges": [1, 0], "transition_levels": [{"charges": "+1/0", "above_valence_band_eV": 0.56, "below_conduction_band_eV": 4.24, "kind": "hole localised at the defect"}], "formation_energy_with_fermi_level_at_valence_band_top_eV": {"+1": -0.08, "0": 0.48}, "formation_energy_with_fermi_level_in_mid_gap_eV": 0.48, "growth_for_these_energies": {"favours_the_defect": "most", "chemical_potentials_from_elements_at_0_K_eV": {"Ba": -4.42, "Sr": -4.85}, "in_equilibrium_with": ["solid BaO from the Materials Project"]}, "unpaired_electrons": {"+1": 1, "0": 0}, "capture_of_a_carrier": {"charge_before": 1, "captures": "electron", "zero_phonon_line_eV": 4.24, "relaxation_energy_eV": 0.65, "mean_phonon_energy_meV": 39, "huang_rhys_factor": 16.6, "classical_barrier_to_nonradiative_capture_eV": 4.96, "emission_peak_if_radiative_eV": 3.59, "emission_width_at_300_K_eV": 0.47}}, "structure": {"cell": {"a": 5.16}, "sites": [["Sr", "4a", 0, 0, 0], ["O", "4b", 0.5, 0.5, 0.5]], "relaxed_in": "r²SCAN", "starting_structure": "a measured one from the Crystallography Open Database"}, "ground_state": {"method": "r²SCAN", "program": "our DFT code", "energy_above_hull_meV_per_atom": 0, "magnetic_order": "none"}, "notes_on_the_results": {"notes": ["Charges from +2 to −2 were calculated, in a supercell of 54 atoms whose images lie 10.9 Å apart. There, at one mean-value k-point, away from Γ, VASP relaxed 14 defect structures with PBEsol, and then, with r²SCAN, the best at each charge that the defect held. A relaxation stops, often at its first step in the second functional, once it is predicted to gain under 4 meV more in the first or 8 meV in the second, and that gain is counted. One that runs out of steps may have up to 50 meV left. The size correction (after Kumagai and Oba) uses a static permittivity of 17.0.", "Aligned by the mean electrostatic potential, HSE06's valence-band top lies 0.74 eV below r²SCAN's, and its conduction-band bottom 0.31 eV above r²SCAN's, whose gap is 3.75 eV with the supercell's settings. Unless it is said below, a deep level stays put while those edges move, so its depth changes by that edge's shift.", "At the level (+1/0) the hole is localised on a pair of O that were 5.34 Å apart. Its energy is taken from the orbital that it empties, in the distorted cell with that orbital filled, since r²SCAN would spread it out, and moves with the valence-band top from r²SCAN to HSE06.", "At a charge of 0, it has 6 O at 2.67 Å, where Sr had 6 O at 2.58 Å. At a charge of +1 the defect has the localised hole. It is shared by two O, which close from 5.34 to 5.15 Å and hold 40% and 38% of its orbital.", "At a charge of +1 the defect can capture an electron from the conduction-band bottom, which frees 4.24 eV. The atoms then move, by 1.6 amu^½ Å in mass-weighted distance, and give 0.65 eV to phonons, so the emission peaks at 3.59 eV. Of that relaxation, 0.41 eV is the correction for the cell's size, mostly for the ions' polarisation beyond it. The motion and its forces are only those within the cell. By the forces that set off that motion, the phonons' mean energy is 39 meV, and so the Huang–Rhys factor is 17. That makes the band 0.38 eV wide at half its height in the cold, and 0.47 eV at 300 K. The two states' parabolas cross 5.0 eV up, which is the classical barrier to capture without light. Any error in HSE06's gap passes into these energies. Stiff modes rule the phonons' mean energy, so the Huang–Rhys factor is a lower bound. In our tests in GaN, this method's emission peaks were 0.15 to 0.9 eV too low.", "By this method a hole also traps itself in the perfect crystal, by 0.36 eV, so no more than the rest of its depth binds it to the defect.", "With the Fermi level at the valence-band top, the formation energy is 1.81 eV at a charge of +2. By these runs that charge is never stable, and in a larger cell the defect may not keep it.", "O₂ is taken as no richer than at 1000 K and 1 bar, and all else is at 0 K. With the Fermi level less than 0.08 eV above the valence-band top its energy is below zero, so it would form until it had pushed the Fermi level back.", "The remaining notes are on the crystal's structure and ground state.", "Learned potentials relaxed some other structures of this formula and put them higher, and DFT didn't calculate them, so one may still be lower."]}, "run_times": {"this_property": ["Our DFT code, r²SCAN single point (2 atoms, 7×7×7 k-mesh): 2 s on 4 vCPUs (AMD EPYC).", "Our DFT code, HSE06 single point with band energies (2 atoms, 5×5×5 k-mesh, bands at 2 k-points): 4 s on 16 vCPUs (AMD EPYC).", "Our DFT code, r²SCAN single point with band energies (2 atoms, 8×8×8 k-mesh, bands at 4 k-points): 2 s on 4 vCPUs (AMD EPYC).", "Our DFT code, r²SCAN DFPT Γ-point phonons, permittivity and Born charges with their ground state (2 atoms, 7×7×7 k-mesh, 7×7×7 k-mesh for the density and further k-points of its own for the field's response): 7 s on 4 vCPUs (AMD EPYC).", "pydefect, finite-size charge corrections, 15 runs: 2 to 4 s each on 4 vCPUs, summing to 34 s.", "Its runs, timed or not, include those on the perfect crystal, and any on an element, but not those behind its hull of competing phases."]}}